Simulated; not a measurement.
{"material": "amorphous Ti₀.₇Zr₀.₃O₂ on InSb", "family": "amorphous insulators on silicon, germanium and other cubic channels", "design": {"channel": "InSb", "host": "Ti", "guest": "Zr", "share": 0.3, "nitrogen": 0}, "what": "one cell of amorphous Ti₀.₇Zr₀.₃O₂", "formula": "Ti24Zr10O68", "method": "Quenched from the melt with the learned potential PET-MAD, which also gave the vibrations, and relaxed with its cell in r²SCAN (our DFT code). The gap with vibrations is from one snapshot, so its difference from the gap at rest is noisy. A gap is at Γ. It passes over one filled level for every 20 anions, and up to as many empty ones that are spread over fewer than ten atoms. The number of empty levels that are passed over is 1 in r²SCAN, 1 in HSE06, and in dielectric-dependent PBE0 1 at rest and 3 in the snapshot. So those four gaps may not all end on the same level. With 1 empty level passed over in each, and the same filled ones, the gaps would be 3.43, 4.61, 5.14 and 4.88 eV. Our DFT code is version 0.2.0, and VASP is version 6.6.1, in our patched build r10. PET-MAD gives forces in two ways, as the gradient of its energy and by a quicker direct prediction, which needn't agree with it. This cell was quenched with the gradient, and the glasses in the method's own check against measurements with the direct forces. The optical permittivity is from r²SCAN in VASP.", "check_against_measurements": {"summary": "This method failed its check, against internal photoemission from one group on 12 channels and photoemission from seven groups on silicon. Between channels, a change in the insulator's conduction edge over the channel's valence edge was 0.68 eV off (root mean square), where 0.5 was allowed and predicting no change gives 0.70. A change of insulator was 0.69 eV off for electrons, against 0.64, and 0.87 for holes, against 0.92. Without silica, both were about twice as far off as predicting no change. Against internal photoemission, the conduction edges of insulators other than silica lay 0.5 eV too low on silicon, on average, and 0.5 eV too high on germanium. Barriers for holes were 0.7 eV too high on average, and Al₂O₃'s and HfO₂'s on silicon 0.9 to 2.3 eV too high. Nine of the alloy channels weren't compared, SiGe among them. The channel's gap, which the barrier for electrons subtracts, is unchecked, as are the density, the permittivity and the bonds.", "properties": {}}, "caveats": ["By our own rule, a cell is partly crystallised if its cations' strongest Bragg peak is over half a perfect crystal's. Glassy ones have 0.15 to 0.4 of it, and some lie between.", "The hybrid's gaps of these glasses can miss those of real films by about 2 eV either way. Silica's is 9.9 eV against a measured 8.9 (Afanas'ev and Stesmans, 2000)."], "quench_ps": 14.4, "partly_crystallised": false, "density_g_cm3": 3.737, "optical_permittivity_zz": 4.45, "gap_ev": {"r2scan": 3.43, "hse06": 4.613, "dielectric_dependent_pbe0": 5.136, "dielectric_dependent_pbe0_with_vibrations": 5.0}, "cations": {"Ti": {"anions_around": 5.042, "median_bond_angstrom": 1.897}, "Zr": {"anions_around": 6.1, "median_bond_angstrom": 2.098}}, "largest_force_left_ev_angstrom": 0.046, "structure_from_learned_potential": {"lattice_angstrom": [[11.186, 0.0, 0.0], [0.0, 11.186, 0.0], [0.0, 0.0, 11.186]], "sites_fractional": [["Ti", 0.2486, 0.7646, 0.5312], ["Ti", 0.0699, 0.5828, 0.1882], ["O", 0.8803, 0.3949, 0.3785], ["O", 0.3748, 0.4787, 0.4003], ["Zr", 0.0641, 0.4329, 0.9641], ["O", 0.5132, 0.4101, 0.6322], ["O", 0.2287, 0.1605, 0.5516], ["Ti", 0.9761, 0.0027, 0.9627], ["O", 0.9046, 0.3262, 0.9458], ["O", 0.3063, 0.2934, 0.2841], ["Ti", 0.43, 0.5274, 0.5481], ["O", 0.7558, 0.3033, 0.1672], ["O", 0.5122, 0.129, 0.257], ["Zr", 0.3401, 0.5283, 0.978], ["Zr", 0.6112, 0.7432, 0.3937], ["Ti", 0.8406, 0.3961, 0.5719], ["O", 0.5735, 0.5965, 0.5025], ["O", 0.0737, 0.7507, 0.1762], ["O", 0.6346, 0.3382, 0.9325], ["O", 0.9325, 0.2473, 0.6106], ["Ti", 0.4763, 0.5047, 0.2659], ["O", 0.9674, 0.0798, 0.4235], ["O", 0.4087, 0.4051, 0.8681], ["O", 0.6275, 0.0874, 0.9873], ["O", 0.3693, 0.6717, 0.5953], ["O", 0.9597, 0.7797, 0.5132], ["O", 0.0018, 0.4661, 0.5709], ["O", 0.5458, 0.9124, 0.4008], ["Ti", 0.5517, 0.3982, 0.806], ["O", 0.9226, 0.6303, 0.2806], ["Zr", 0.7547, 0.2349, 0.0055], ["Ti", 0.2429, 0.0367, 0.6564], ["O", 0.0312, 0.1216, 0.8723], ["Ti", 0.2837, 0.3166, 0.4515], ["Zr", 0.6914, 0.6473, 0.6653], ["O", 0.7979, 0.9388, 0.9091], ["O", 0.1037, 0.5128, 0.3323], ["O", 0.2586, 0.0588, 0.2547], ["O", 0.1214, 0.0106, 0.0458], ["Zr", 0.1393, 0.5115, 0.683], ["Ti", 0.9168, 0.2784, 0.7848], ["O", 0.5877, 0.8565, 0.0768], ["O", 0.7934, 0.1649, 0.8183], ["O", 0.5146, 0.6616, 0.2674], ["Ti", 0.7212, 0.942, 0.0654], ["O", 0.007, 0.8644, 0.8645], ["O", 0.1872, 0.8617, 0.6481], ["O", 0.5862, 0.9909, 0.7436], ["O", 0.1966, 0.5251, 0.8566], ["O", 0.1661, 0.2817, 0.0003], ["Ti", 0.6213, 0.0535, 0.3422], ["O", 0.4207, 0.935, 0.9074], ["Ti", 0.0195, 0.3553, 0.296], ["Ti", 0.5576, 0.2528, 0.5793], ["O", 0.6996, 0.3213, 0.5126], ["O", 0.2316, 0.8279, 0.3838], ["Ti", 0.9433, 0.7073, 0.8706], ["O", 0.428, 0.4644, 0.122], ["O", 0.5347, 0.2197, 0.7433], ["Ti", 0.4346, 0.8249, 0.0231], ["O", 0.8072, 0.7176, 0.7806], ["O", 0.3587, 0.1463, 0.0284], ["O", 0.1458, 0.64, 0.5356], ["O", 0.0017, 0.4291, 0.1484], ["O", 0.3152, 0.842, 0.1285], ["O", 0.6251, 0.8009, 0.5864], ["O", 0.1123, 0.2891, 0.4241], ["Ti", 0.0481, 0.1615, 0.528], ["Zr", 0.9979, 0.8616, 0.663], ["Ti", 0.5427, 0.9487, 0.5834], ["O", 0.19, 0.5344, 0.0843], ["O", 0.6054, 0.4189, 0.3088], ["O", 0.844, 0.9592, 0.665], ["O", 0.7691, 0.7788, 0.3381], ["O", 0.0713, 0.0389, 0.645], ["O", 0.4291, 0.2477, 0.4859], ["O", 0.8361, 0.8132, 0.0868], ["O", 0.6004, 0.5563, 0.781], ["O", 0.3841, 0.9598, 0.5973], ["O", 0.4181, 0.6813, 0.9543], ["Ti", 0.7347, 0.3263, 0.3236], ["Ti", 0.1946, 0.1366, 0.953], ["Ti", 0.8945, 0.0823, 0.2692], ["Zr", 0.1789, 0.8976, 0.2246], ["O", 0.9851, 0.2081, 0.2314], ["O", 0.0554, 0.3726, 0.7818], ["O", 0.9719, 0.594, 0.9811], ["O", 0.8067, 0.5672, 0.5462], ["O", 0.6065, 0.0907, 0.5204], ["O", 0.982, 0.9382, 0.2525], ["Ti", 0.7483, 0.013, 0.7763], ["Ti", 0.8978, 0.7912, 0.2314], ["O", 0.8647, 0.076, 0.0725], ["O", 0.7311, 0.9871, 0.2307], ["Ti", 0.3586, 0.1656, 0.2021], ["O", 0.0326, 0.6701, 0.7404], ["Zr", 0.9734, 0.6104, 0.4583], ["Zr", 0.4777, 0.0983, 0.8835], ["O", 0.2816, 0.1051, 0.8036], ["O", 0.2713, 0.4259, 0.5886], ["O", 0.7557, 0.1609, 0.3526], ["O", 0.8083, 0.3951, 0.7286]]}, "structure_after_r2scan": {"lattice_angstrom": [[11.178, -0.211, 0.026], [-0.211, 11.302, 0.066], [0.026, 0.066, 11.079]], "sites_fractional": [["Ti", 0.2483, 0.7681, 0.5325], ["Ti", 0.0636, 0.5867, 0.18], ["O", 0.8821, 0.3943, 0.3785], ["O", 0.3772, 0.4764, 0.3999], ["Zr", 0.0653, 0.4308, 0.9644], ["O", 0.5163, 0.412, 0.6324], ["O", 0.2271, 0.1558, 0.5477], ["Ti", 0.9748, 0.0033, 0.9637], ["O", 0.9054, 0.3219, 0.9467], ["O", 0.3071, 0.2935, 0.2826], ["Ti", 0.4302, 0.5276, 0.5491], ["O", 0.7569, 0.3009, 0.1671], ["O", 0.5153, 0.137, 0.2581], ["Zr", 0.3419, 0.5303, 0.9788], ["Zr", 0.6036, 0.7482, 0.3917], ["Ti", 0.8422, 0.3922, 0.5749], ["O", 0.5772, 0.6004, 0.5037], ["O", 0.0693, 0.754, 0.1716], ["O", 0.6285, 0.324, 0.9338], ["O", 0.9336, 0.2443, 0.6108], ["Ti", 0.4807, 0.5019, 0.2645], ["O", 0.966, 0.0766, 0.4256], ["O", 0.4158, 0.4157, 0.8653], ["O", 0.6273, 0.0809, 0.9919], ["O", 0.3699, 0.672, 0.5876], ["O", 0.9568, 0.7732, 0.5138], ["O", 0.003, 0.4654, 0.5713], ["O", 0.542, 0.9148, 0.4011], ["Ti", 0.5582, 0.4002, 0.8065], ["O", 0.9185, 0.6298, 0.2794], ["Zr", 0.7535, 0.2304, 0.0063], ["Ti", 0.2385, 0.0331, 0.6559], ["O", 0.0297, 0.1243, 0.8716], ["Ti", 0.2845, 0.3165, 0.4502], ["Zr", 0.699, 0.6525, 0.6587], ["O", 0.797, 0.9366, 0.9106], ["O", 0.1, 0.517, 0.3276], ["O", 0.262, 0.0592, 0.2548], ["O", 0.122, 0.0155, 0.0444], ["Zr", 0.1438, 0.5114, 0.6812], ["Ti", 0.9207, 0.2715, 0.7851], ["O", 0.5814, 0.855, 0.0817], ["O", 0.792, 0.1602, 0.8191], ["O", 0.5137, 0.6592, 0.2647], ["Ti", 0.7187, 0.9389, 0.0691], ["O", 0.0089, 0.8647, 0.8673], ["O", 0.1772, 0.8608, 0.6456], ["O", 0.5835, 0.9932, 0.7443], ["O", 0.2018, 0.5222, 0.8559], ["O", 0.1698, 0.287, 0.9975], ["Ti", 0.6196, 0.0576, 0.3445], ["O", 0.4162, 0.9391, 0.9082], ["Ti", 0.0213, 0.3579, 0.2966], ["Ti", 0.5552, 0.2549, 0.5797], ["O", 0.6995, 0.32, 0.5118], ["O", 0.2271, 0.8301, 0.3838], ["Ti", 0.9537, 0.7052, 0.8712], ["O", 0.4294, 0.4614, 0.1205], ["O", 0.5314, 0.2208, 0.7435], ["Ti", 0.4298, 0.8265, 0.0215], ["O", 0.8293, 0.7301, 0.7603], ["O", 0.3598, 0.1509, 0.0271], ["O", 0.1456, 0.6403, 0.5345], ["O", 0.999, 0.4274, 0.147], ["O", 0.3106, 0.841, 0.1282], ["O", 0.6215, 0.8044, 0.588], ["O", 0.1128, 0.2918, 0.4267], ["Ti", 0.048, 0.1588, 0.53], ["Zr", 0.986, 0.8595, 0.6629], ["Ti", 0.5378, 0.9481, 0.585], ["O", 0.19, 0.539, 0.0849], ["O", 0.6092, 0.4198, 0.3078], ["O", 0.8398, 0.962, 0.6604], ["O", 0.7661, 0.778, 0.3435], ["O", 0.0675, 0.0367, 0.6488], ["O", 0.4276, 0.2496, 0.4853], ["O", 0.8282, 0.8128, 0.0926], ["O", 0.6211, 0.5554, 0.7825], ["O", 0.3784, 0.9545, 0.5987], ["O", 0.418, 0.6848, 0.9502], ["Ti", 0.7349, 0.326, 0.3238], ["Ti", 0.196, 0.1419, 0.951], ["Ti", 0.8947, 0.0825, 0.2707], ["Zr", 0.1768, 0.8991, 0.2236], ["O", 0.9878, 0.2087, 0.2331], ["O", 0.0561, 0.3732, 0.7812], ["O", 0.976, 0.5926, 0.9863], ["O", 0.8088, 0.56, 0.5494], ["O", 0.5988, 0.0934, 0.521], ["O", 0.9805, 0.9389, 0.2518], ["Ti", 0.7466, 0.0097, 0.7763], ["Ti", 0.8953, 0.7905, 0.235], ["O", 0.8651, 0.0749, 0.0727], ["O", 0.7273, 0.9884, 0.2336], ["Ti", 0.3619, 0.1692, 0.202], ["O", 0.0453, 0.6666, 0.7487], ["Zr", 0.9735, 0.6071, 0.4563], ["Zr", 0.4809, 0.101, 0.8867], ["O", 0.2781, 0.1043, 0.8027], ["O", 0.2742, 0.4257, 0.5901], ["O", 0.7583, 0.1617, 0.3553], ["O", 0.81, 0.384, 0.7319]]}, "run_times": ["r²SCAN and HSE06 on the channel's crystal in our DFT code (8 atoms): 59 s on 16 vCPUs (AMD EPYC).", "melt and quench of the insulator on the channel with PET-MAD, 10 runs (280 atoms): 704 to 1,795 s each on 16 vCPUs (AMD EPYC, Intel Xeon).", "r²SCAN relaxation of the stack in our DFT code, 10 runs (280 atoms): 520 to 1,138 s each on 16 vCPUs (AMD EPYC, Intel Xeon).", "melt, quench and vibrations of the glass with PET-MAD, on its energy's gradient, 6 runs (102 atoms): 3,363 to 4,327 s each on 4 vCPUs (AMD EPYC).", "r²SCAN relaxation of the glass in our DFT code, 6 runs (102 atoms): 132 to 402 s each on 16 vCPUs (AMD EPYC).", "levels of the glass in our DFT code, once with HSE06 and twice with dielectric-dependent PBE0, 6 runs (102 atoms): 235 to 548 s each on 16 vCPUs (AMD EPYC)."]}